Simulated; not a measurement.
{"formula": "K2MgRh2O6", "space_group": "R-3", "property": "plasma frequency and Fermi velocity", "method": {"name": "r²SCAN", "program": "The DFT code and BoltzTraP2 26.3.1", "known_error": "In our tests on 28 metals, its plasma frequencies missed the measured ones by 13% in the median and were mostly too high, most of all in the magnets Fe and FeSn, at 1.7 and 2.6 times the measured."}, "notes": ["BoltzTraP2 interpolated the bands from 756 irreducible k-points. The sums over the Fermi surface are at 300 K, without spin–orbit coupling. The plasma frequency is Drude's, unscreened. All electrons are taken to have one mean free path λ, which isn't calculated. Correlations that make electrons heavier are left out.", "These are the figures of the magnetic order that is given, and can change much with that order.", "The remaining notes are on the crystal's structure and ground state.", "Without a U, r²SCAN can turn an insulating oxide or halide with moments into a metal.", "r²SCAN can give a metal moments that are too large, or that the real one lacks, and can choose the wrong order."], "caution": "Some of these results are doubtful; see the notes after them.", "values": {"plasma_frequency_eV": 0.45, "rms_fermi_velocity_1e5_m_per_s": 0.52, "resistivity_times_mean_free_path_1e-16_ohm_m2": 144, "lowest_plasma_frequency_eV": 0.13, "highest_plasma_frequency_eV": 0.55, "resistivity_times_mean_free_path_along_best_axis_1e-16_ohm_m2": 101, "resistivity_times_mean_free_path_along_worst_axis_1e-16_ohm_m2": 992, "spin_polarisation_of_current_percent": -100}, "structure": {"cell": {"a": 5.244, "c": 18.683}, "sites": [["K", "6c", 0, 0, 0.1657], ["Mg", "3a", 0, 0, 0], ["Rh", "6c", 0, 0, 0.3353], ["O", "18f", 0.0047, 0.3469, 0.9441]], "relaxed_in": "r²SCAN", "starting_structure": "a calculated one, made by putting other elements into a structure from the Materials Project or the Crystallography Open Database and relaxing it with the learned potential PET-OMat"}, "ground_state": {"method": "r²SCAN", "program": "dft", "energy_above_hull_meV_per_atom": 48, "magnetic_order": "ferromagnetic", "kind_of_order_is_decided_in_this_method": false}, "notes_on_the_results": {"notes": ["The plasma frequency is 0.55 eV in the ab plane and 0.13 along c, with a root mean square of 0.45.", "The resistivity times λ is 101 × 10⁻¹⁶ Ω m² in the ab plane and 992 along c, with a harmonic mean of 144.", "The mean plasma frequency is 0.00 eV for the majority spin and 0.45 eV for the minority spin, which add in squares. In these sums the two spins have 0.00 and 0.40 states per eV and atom. With one relaxation time, the current's spin polarisation is 100%, in favour of the minority spin.", "A plasma frequency under 0.2 eV may be mostly the k-mesh's noise.", "The remaining notes are on the crystal's structure and ground state.", "The magnetic order is undecided, since the lowest states are too close to rank with confidence.", "The Rh ions lie on a symmetry axis and, by a rough count from the net moment, may have their d level partly filled. Uniform strains that split it led to no clearly lower state, but no run started from a Jahn–Teller distortion that alternates from ion to ion. So r²SCAN could have missed a gap that needs such a distortion, or an order of the orbitals or charges.", "The ground state leaves out spin–orbit coupling, which is strong on Rh, and can change or remove the moments, and with them the order and any gap."]}, "run_times": {"this_property": ["r²SCAN single point with band energies, 5 runs (11 atoms, 864 k-points, spin-polarised): from 32 s (bands at 266 k-points) to 47 s (bands at 756 k-points) on 16 vCPUs (Intel Xeon), summing to 3.5 min.", "BoltzTraP2, band interpolation and Boltzmann transport, 3 runs (11 atoms, 6 bands): from 3 s (114 irreducible k-points) to 5 s (756 irreducible k-points) on 4 vCPUs (Intel Xeon), summing to 12 s.", "Together these used 56 vCPU-minutes."]}}